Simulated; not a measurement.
{"series": "Ir(CH2CHCH2)3* → Ir(CH2CHCH2)2(CH2CHCH)* + H*, on the clean faces of conductors", "what_changes": "the face", "about": "These values are gathered from the members' own records, and the series may have further members that aren't given here. A pair of members is compared in the methods that have both. The methods disagree on it if two put it in opposite orders, each by more than any stated margin, and it's otherwise too close to tell if one is within that margin. Signs are counted likewise. A percentage is null where the mean size is within the margin. Agreement between methods doesn't show that they're right.", "quantities": [{"quantity": "the reaction's energy, in eV", "methods_and_checks": ["Plane-wave PAW DFT. rev-vdW-DF2 made the structures and vibrations, from starts that learned potentials proposed, and r²SCAN+rVV10, optB88-vdW and RPBE are single points on those structures. optB88-vdW is close kin to rev-vdW-DF2, so their agreement shows little, and RPBE has no dispersion, so it binds large fragments too weakly. A star marks what is adsorbed. Each fragment is alone in its cell on a clean face, where a film that grows is crowded and rough. Energies are electronic, with no zero-point energy unless they say so. Against 9 binding energies of H, O and small molecules on Ru, Rh and Ir, derived from measurements, the mean absolute error was 0.33 eV (29% of the mean size) in rev-vdW-DF2, 0.49 (43%) in r²SCAN+rVV10, 0.33 (29%) in optB88-vdW and 0.29 (25%) in RPBE. In rev-vdW-DF2, all of them were too strong. RPBE's error is mostly that of NH₃ and two alkanes, which it binds too weakly or not at all. In rev-vdW-DF2, 7 differences between them of over 0.2 eV (0.61 on average) were 25% off, and 100% had the right sign. So rev-vdW-DF2 missed our pass mark (0.2 eV and 25%, with differences under 50% off and 85% right in sign). Trends between faces are barely tested. No measured case had a halogen, a precursor or a large ligand, or was on Mo or a compound. In all 26 whole reactions that were checked against tabulated enthalpies (of metal halides, carbonyls and RuO₄), all four methods put the way from the gaseous precursor to the film too far uphill, by a mean 1.6 to 1.9 eV a molecule (47% to 57% of the mean size). Their spread doesn't show this error, and how it's shared among the steps is unknown."], "members": [{"member": "Ir(100)", "note": "Ir(CH2CHCH2)3* is taken as it lands from the gas, with no full bond from its Ir to the slab. A form with one may be much lower, and may be the one in which it lands on another face.", "rev-vdW-DF2": -3.83, "r²SCAN+rVV10": -4.18, "optB88-vdW": -3.63, "RPBE": -2.69}, {"member": "Ir(111)", "note": "Ir(CH2CHCH2)3* is taken as it lands from the gas, with no full bond from its Ir to the slab. A form with one may be much lower, and may be the one in which it lands on another face.", "rev-vdW-DF2": -2.65, "r²SCAN+rVV10": -3.02, "optB88-vdW": -2.44, "RPBE": -1.4}, {"member": "Ir(211)", "rev-vdW-DF2": -0.81, "r²SCAN+rVV10": -0.82, "optB88-vdW": -0.76, "RPBE": -0.63}, {"member": "IrAl(110)", "note": "Ir(CH2CHCH2)3* is taken as it lands from the gas, with no full bond from its Ir to the slab. A form with one may be much lower, and may be the one in which it lands on another face.", "rev-vdW-DF2": -3.03, "r²SCAN+rVV10": -3.39, "optB88-vdW": -2.75, "RPBE": -1.79}, {"member": "IrSi(011)", "rev-vdW-DF2": -0.99, "r²SCAN+rVV10": -1.4, "optB88-vdW": -0.7, "RPBE": -0.42}], "agreement": {"margin": 0.05, "all methods but RPBE": {"on_each_member's_sign": {"agree": 5, "disagree": 0}, "on_each_pair's_order": {"agree": 9, "disagree": 1}}, "all methods": {"on_each_member's_sign": {"agree": 5, "disagree": 0}, "on_each_pair's_order": {"agree": 9, "disagree": 1}}, "r²SCAN+rVV10 against rev-vdW-DF2": {"on_each_member's_sign": {"agree": 5, "disagree": 0}, "on_each_pair's_order": {"agree": 10, "disagree": 0}, "mean_difference": -0.3, "mean_absolute_difference_as_percent_of_the_mean_size": 13.3, "mean_absolute_difference_in_changes_between_members_as_percent_of_their_mean_size": 10.1}, "optB88-vdW against rev-vdW-DF2": {"on_each_member's_sign": {"agree": 5, "disagree": 0}, "on_each_pair's_order": {"agree": 9, "disagree": 1}, "mean_difference": 0.206, "mean_absolute_difference_as_percent_of_the_mean_size": 9.1, "mean_absolute_difference_in_changes_between_members_as_percent_of_their_mean_size": 6.9}, "RPBE against rev-vdW-DF2": {"on_each_member's_sign": {"agree": 5, "disagree": 0}, "on_each_pair's_order": {"agree": 9, "disagree": 1}, "mean_difference": 0.876, "mean_absolute_difference_as_percent_of_the_mean_size": 38.7, "mean_absolute_difference_in_changes_between_members_as_percent_of_their_mean_size": 34.8}}}, {"quantity": "the barrier, as the rise from the reactants to the highest of them, the top and the products, in eV", "methods_and_checks": ["Plane-wave PAW DFT. rev-vdW-DF2 made the structures and vibrations, from starts that learned potentials proposed, and r²SCAN+rVV10, optB88-vdW and RPBE are single points on those structures. optB88-vdW is close kin to rev-vdW-DF2, so their agreement shows little, and RPBE has no dispersion, so it binds large fragments too weakly. A star marks what is adsorbed. Each fragment is alone in its cell on a clean face, where a film that grows is crowded and rough. Energies are electronic, with no zero-point energy unless they say so. Against 15 barriers of small molecules on Ru, Rh, Ir and NiAl, derived from measurements (three are those of functionals that match molecular beams, one of them RPBE), the mean absolute error was 0.41 eV (46% of the mean size) in rev-vdW-DF2, 0.50 (55%) in r²SCAN+rVV10, 0.35 (39%) in optB88-vdW and 0.16 (18%) in RPBE. On average rev-vdW-DF2 put the 7 from the gas 0.56 eV (77%) too low, the 5 splittings on the surface 0.29 eV (31%) too low and the 3 recombinations 0.28 eV (22%) too high. In rev-vdW-DF2, 29 differences between them of over 0.2 eV (0.87 on average) were 58% off, and 86% had the right sign. So rev-vdW-DF2 missed our pass mark (0.2 eV and 25%, with differences under 50% off and 85% right in sign). RPBE met it. Trends between faces are barely tested. No measured case had a halogen, a precursor or a large ligand, or was on Mo or a silicide. In all 26 whole reactions that were checked against tabulated enthalpies (of metal halides, carbonyls and RuO₄), all four methods put the way from the gaseous precursor to the film too far uphill, by a mean 1.6 to 1.9 eV a molecule (47% to 57% of the mean size). Their spread doesn't show this error, and how it's shared among the steps is unknown."], "members": [{"member": "Ir(100)", "note": "Ir(CH2CHCH2)3* is taken as it lands from the gas, with no full bond from its Ir to the slab. A form with one may be much lower, and may be the one in which it lands on another face.", "rev-vdW-DF2": 0.54, "r²SCAN+rVV10": 0.54, "optB88-vdW": 0.6, "RPBE": 0.55}, {"member": "Ir(111)", "note": "Ir(CH2CHCH2)3* is taken as it lands from the gas, with no full bond from its Ir to the slab. A form with one may be much lower, and may be the one in which it lands on another face.", "rev-vdW-DF2": 0.33, "r²SCAN+rVV10": 0.24, "optB88-vdW": 0.4, "RPBE": 0.85}, {"member": "Ir(211)", "rev-vdW-DF2": 0.16, "r²SCAN+rVV10": 0.17, "optB88-vdW": 0.18, "RPBE": 0.16}, {"member": "IrAl(110)", "note": "Ir(CH2CHCH2)3* is taken as it lands from the gas, with no full bond from its Ir to the slab. A form with one may be much lower, and may be the one in which it lands on another face. ", "rev-vdW-DF2": 0.29, "r²SCAN+rVV10": 0.32, "optB88-vdW": 0.31, "RPBE": 0.32}, {"member": "IrSi(011)", "rev-vdW-DF2": 0.99, "r²SCAN+rVV10": 1.03, "optB88-vdW": 1.11, "RPBE": 1.16}], "agreement": {"margin": 0.05, "all methods but RPBE": {"on_each_member's_sign": {"agree": 5, "disagree": 0}, "on_each_pair's_order": {"agree": 9, "disagree": 1}}, "all methods": {"on_each_member's_sign": {"agree": 5, "disagree": 0}, "on_each_pair's_order": {"agree": 8, "disagree": 2}}, "r²SCAN+rVV10 against rev-vdW-DF2": {"on_each_member's_sign": {"agree": 5, "disagree": 0}, "on_each_pair's_order": {"agree": 9, "disagree": 0, "too_close_to_tell": 1}, "mean_difference": -0.002, "mean_absolute_difference_as_percent_of_the_mean_size": 7.4, "mean_absolute_difference_in_changes_between_members_as_percent_of_their_mean_size": 15.2}, "optB88-vdW against rev-vdW-DF2": {"on_each_member's_sign": {"agree": 5, "disagree": 0}, "on_each_pair's_order": {"agree": 9, "disagree": 0, "too_close_to_tell": 1}, "mean_difference": 0.058, "mean_absolute_difference_as_percent_of_the_mean_size": 12.6, "mean_absolute_difference_in_changes_between_members_as_percent_of_their_mean_size": 13.1}, "RPBE against rev-vdW-DF2": {"on_each_member's_sign": {"agree": 5, "disagree": 0}, "on_each_pair's_order": {"agree": 8, "disagree": 1, "too_close_to_tell": 1}, "mean_difference": 0.146, "mean_absolute_difference_as_percent_of_the_mean_size": 31.6, "mean_absolute_difference_in_changes_between_members_as_percent_of_their_mean_size": 62.8}}}]}